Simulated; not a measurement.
{"formula": "Y8C3S", "space_group": "R-3m", "property": "relaxed structure and formation energy", "method": {"name": "r²SCAN+rVV10", "program": "dft", "known_error": "On layered crystals in our tests, it missed measured formation enthalpies by 0.08 eV per atom and volumes by 1.9% on average. Its competing phases and elements may have used any of our builds. Put on one zero, their energies agreed within 0.13 meV per atom in nine of ten, but about one magnetic run in fifty ended in another state."}, "notes": ["A learned potential took the relaxation's first steps, and DFT finished it. No distortion of lower symmetry was looked for, except any that an order of spins or orbitals brings, so the crystal may be unstable against one.", "The hull is built from a list of measured and predicted phases of these elements, in the same method. Most of those were relaxed by a learned potential and then loosely by DFT, which in a few left the potential's cell as it was.", "In our tests the cohesive energies of 22 transition metals missed by 0.4 eV per atom on average, and a compound carries its elements' errors in proportion.", "The states at the Fermi level are averaged over about 0.1 eV.", "A label such as Y1 counts that element's sites, in the structure's order.", "Our list of phases has no other structure of this formula, so none was compared."], "caution": "Some of these results are doubtful; see the notes after them.", "structure": {"cell": {"a": 7.353, "c": 18.322}, "sites": [["Y", "6c", 0, 0, 0.2398], ["Y", "18h", 0.1549, 0.8451, 0.0905], ["C", "9d", 0.5, 0, 0.5], ["S", "3b", 0, 0, 0.5]], "relaxed_in": "r²SCAN+rVV10", "before_relaxation": {"source": "a calculated one from the Alexandria database", "space_group": "R-3m", "cell": {"a": 7.373, "c": 18.29}, "sites": [["Y", "6c", 0, 0, 0.2412], ["Y", "18h", 0.1553, 0.8447, 0.0896], ["C", "9d", 0.5, 0, 0.5], ["S", "3b", 0, 0, 0.5]]}}, "values": {"formation_energy_eV_per_atom": -0.689, "energy_above_hull_meV_per_atom": 49, "cohesive_energy_eV_per_atom": 5.77, "band_gap_eV": 0.0, "states_at_fermi_level_per_eV_per_atom": 0.54, "unenhanced_sommerfeld_coefficient_mJ_per_K2_per_mol_of_atoms": 1.28, "density_g_per_cm3": 4.53, "volume_Å3_per_atom": 23.83, "magnetic_order": "ferromagnetic", "kind_of_order_is_decided_in_this_method": false, "net_moment_μB_per_formula_unit": 2.15, "dimensions_of_bonding": 2, "is_polar": false, "nearest_neighbours_Å": {"Y–C": 2.48, "Y–S": 2.67}, "neighbours": {"Y1": "3 C at 2.51 Å and 9 Y (3 at 3.37 and 6 at 3.68 Å)", "Y2": "2 C at 2.48 Å, 1 S at 2.67 Å and 7 Y at 3.37 to 3.68 Å", "C": "6 Y (4 at 2.48 and 2 at 2.51 Å) [CY₆ octahedron, angles 85 to 95°]", "S": "6 Y at 2.67 Å [SY₆ octahedron, angles 85 to 95°]"}, "lowest_mixture_of_other_formulas": [{"formula": "Y2C", "space_group": "R-3m", "share_of_atoms": 0.5, "formation_energy_eV_per_atom": -0.428, "structure_is_from": "the Materials Project"}, {"formula": "Y2CS", "space_group": "R-3m", "share_of_atoms": 0.333, "formation_energy_eV_per_atom": -1.571, "structure_is_from": "Alexandria"}, {"formula": "Y", "share_of_atoms": 0.167}], "energy_above_that_mixture_meV_per_atom": 49}, "notes_on_the_results": {"notes": ["Through its 3 C, Y1 shares edges with 3 Y, and corners with 9 Y (Y–C–Y 95 to 180°). Through its 2 C and 1 S, Y2 shares edges with 3 Y, and corners with 9 Y (Y–C/S–Y 87 to 180°).", "The strongest bonds, judged by their lengths, form layers, and the shortest contact between those is Y–Y at 3.86 Å.", "The formation energy is relative to hcp Y (ferromagnetic in r²SCAN+rVV10, unlike the real metal; the moments lower that metal by about 40 meV per Y atom), graphite and orthorhombic S₈.", "The magnetic order is undecided, since the lowest states are too close to rank with confidence. DFT often gives a metal weak moments that the real one lacks, so this one's may not be real."]}, "run_times": {"relaxation_and_ground_state": ["The learned potential PET-MAD, first guess at the structure, which DFT may not use (12 atoms): 10 s on 4 vCPUs (AMD EPYC).", "r²SCAN+rVV10 single point, 2 runs (12 atoms): 12 s (196 k-points, light settings) and 18 s (3×3×3 k-mesh, spin-polarised) on 4 vCPUs (AMD EPYC).", "r²SCAN+rVV10 single point, 9 runs: from 7 s (12 atoms, 7×7×7 k-mesh) to 30 s (12 atoms, 196 k-points, spin-polarised, light settings) on 16 vCPUs (AMD EPYC), summing to 2.2 min.", "r²SCAN+rVV10 relaxation, 2 runs (12 atoms, 5×5×5 k-mesh, 5 steps): 8 s and 17 s (spin-polarised) on 16 vCPUs (AMD EPYC).", "r²SCAN+rVV10 single point with band energies (12 atoms, 7×7×7 k-mesh, bands at 101 k-points, spin-polarised): 36 s on 16 vCPUs (AMD EPYC).", "Together these used 55 vCPU-minutes."]}}